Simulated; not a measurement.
{"formula": "Y3Ir8In", "space_group": "R3m", "property": "Mössbauer parameters", "of": {"nucleus": "193Ir"}, "method": {"name": "r²SCAN", "program": "dft", "known_error": "These runs use's own PAW data, which differ from the ground state's."}, "notes": ["Spin–orbit coupling is left out, which can move the gradients at and beside Ir and In. In our tests it moved some heavy elements' by next to nothing, and Bi's in Bi₂Se₃ by over half."], "structure": {"cell": {"a": 5.31, "c": 26.023}, "sites": [["Y", "3a", 0, 0, 0], ["Y", "3a", 0, 0, 0.1276], ["Y", "3a", 0, 0, 0.5069], ["Ir", "3a", 0, 0, 0.3151], ["Ir", "3a", 0, 0, 0.8151], ["Ir", "9b", 0.167, 0.833, 0.3987], ["Ir", "9b", 0.1669, 0.8331, 0.8988], ["In", "3a", 0, 0, 0.6298]], "relaxed_in": "r²SCAN", "starting_structure": "a calculated one from the Alexandria database"}, "values": {"sites": {"Ir1": {"isomer_shift_mm_per_s": 0.58, "quadrupole_splitting_mm_per_s": -3.09, "Vzz_1e21_V_per_m2": -20.1, "asymmetry": 0, "Vzz_axis": "along c"}, "Ir2": {"isomer_shift_mm_per_s": 1.02, "quadrupole_splitting_mm_per_s": -3.27, "Vzz_1e21_V_per_m2": -21.2, "asymmetry": 0, "Vzz_axis": "along c"}, "Ir3": {"isomer_shift_mm_per_s": 0.9, "quadrupole_splitting_mm_per_s": -3.53, "Vzz_1e21_V_per_m2": -22.9, "asymmetry": 0.07, "Vzz_axis": "at 33° to its shortest bond (to Ir)"}, "Ir4": {"isomer_shift_mm_per_s": 0.83, "quadrupole_splitting_mm_per_s": -3.16, "Vzz_1e21_V_per_m2": -20.4, "asymmetry": 0.1, "Vzz_axis": "at 37° to its shortest bond (to Ir)"}}, "mean_isomer_shift_mm_per_s": 0.85}, "ground_state": {"method": "r²SCAN", "program": "dft", "energy_above_hull_meV_per_atom": 32, "magnetic_order": "none"}, "notes_on_the_results": {"notes": ["The parameters are for atoms at rest. Velocities are for the γ ray of 73 keV. The splitting has the sign of eQVzz, for the ground level's tabulated quadrupole moment Q of +751 mb (Stone, IAEA, INDC(NDS)-0833, 2021). A site's number counts its element's sites in the structure's order.", "By Löwdin's projections in the DFT code, Ir2's d orbitals hold 7.97 electrons, and dxy + dx²−y² − (dxz + dyz)/2 − dz² is +0.29, with z along the axis of Vzz; Ir3's d orbitals hold 7.99 electrons, and dxy + dx²−y² − (dxz + dyz)/2 − dz² is +0.27, with z along the axis of Vzz; Ir4's d orbitals hold 7.98 electrons, and dxy + dx²−y² − (dxz + dyz)/2 − dz² is +0.29, with z along the axis of Vzz. These counts move charge from anions to cations, so they compare only between sites with like neighbours, and to about 0.03 electron. A positive imbalance makes Vzz more positive, but uneven p orbitals, which aren't counted, often outweigh it.", "The isomer shift is against Ir metal, from the density at the nucleus by a straight line that is fitted to the measured shifts of 7 sites. So few sites make the known error itself unsure, and five of them are complex ions, which we calculated in salts of our own choice."]}, "run_times": {"this_property": ["r²SCAN single point with electric field gradients (12 atoms, 864 k-points): 2.5 min on 4 vCPUs (Intel Xeon).", "r²SCAN single point with electric field gradients on a coarser k-mesh as a check (12 atoms, 500 k-points): 66 s on 4 vCPUs (Intel Xeon).", "r²SCAN single point (12 atoms, 500 k-points): 94 s on 4 vCPUs (Intel Xeon).", "Together these used 21 vCPU-minutes."]}}